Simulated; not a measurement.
{"formula": "LaMoO4Br", "space_group": "Pc", "property": "dielectric response", "method": {"name": "r²SCAN perturbation theory, at 0 K", "program": "dft", "known_error": "In our tests against measurements, in r²SCAN, electronic permittivities under 5, in transition metals' compounds, were typically 10% off (4 crystals), and static ones under 20 were 4% off (85, mostly measured at room temperature)."}, "notes": ["The indices and the reflectance, at normal incidence, hold well below the gap and above the vibrations, and the polarisability is by Clausius and Mossotti's relation. A single permittivity is a mean over directions, and the single index and the reflectance follow from the mean electronic permittivity. The principal indices are listed lowest first, and the birefringence is their spread.", "Tensors have x along a and y in the plane of a and b, and a Born tensor is that of the atom at its site's listed position, with a row for each direction of the field. An element's sites are numbered in the structure's order.", "The listed frequencies are harmonic, at Γ and transverse, with each degenerate set given once. Stability away from Γ wasn't calculated.", "The static permittivity is for a cell that keeps its shape, so it leaves out any part from a piezoelectric strain.", "The remaining notes are on the crystal's structure and ground state.", "The gap in r²SCAN is typically 20 to 30% too narrow, by our tests."], "structure": {"cell": {"a": 9.854, "b": 5.863, "c": 8.11, "beta": 90.06}, "sites": [["La", "2a", 0, 0.0457, 0], ["La", "2a", 0.4366, 0.4533, 0.2489], ["Mo", "2a", 0.5788, 0.0029, 0.0353], ["Mo", "2a", 0.8578, 0.4933, 0.7851], ["O", "2a", 0.4915, 0.2673, 0.52], ["O", "2a", 0.4952, 0.261, 0.9701], ["O", "2a", 0.5677, 0.0612, 0.2484], ["O", "2a", 0.6839, 0.491, 0.7425], ["O", "2a", 0.7527, 0.0147, 0.4951], ["O", "2a", 0.8683, 0.4372, 0.9985], ["O", "2a", 0.9411, 0.2327, 0.2703], ["O", "2a", 0.9456, 0.239, 0.7211], ["Br", "2a", 0.1903, 0.4985, 0.9974], ["Br", "2a", 0.2462, 0.0009, 0.2475]], "relaxed_in": "r²SCAN", "starting_structure": "a calculated one from the Materials Project"}, "values": {"static_permittivity": 14.3, "electronic_permittivity": 4.38, "ionic_permittivity": 9.91, "refractive_index": 2.09, "principal_refractive_indices": [2.073, 2.098, 2.109], "birefringence": 0.036, "reflectance_below_the_gap": 0.125, "electronic_polarisability_Å3_per_formula_unit": 14.8, "static_permittivity_tensor": [[12.9, 0, 0], [0, 17.6, 0], [0, 0, 12.3]], "electronic_permittivity_tensor": [[4.4, 0, 0], [0, 4.45, 0], [0, 0, 4.3]], "born_charges_e": [{"site": "La1", "mean": 4.78, "tensor": [[4.99, 0.27, -0.01], [-0.07, 4.93, 0.21], [0.01, -0.36, 4.4]]}, {"site": "La2", "mean": 4.78, "tensor": [[5.0, 0.26, 0.01], [0.01, 4.95, -0.08], [0, 0.33, 4.4]]}, {"site": "Mo1", "mean": 5.12, "tensor": [[4.62, -0.16, -0.45], [0, 5.02, 0.27], [-0.38, 0.65, 5.71]]}, {"site": "Mo2", "mean": 5.12, "tensor": [[4.61, -0.04, 0.47], [-0.07, 5.01, -0.19], [0.39, -0.65, 5.72]]}, {"site": "O1", "mean": -2.36, "tensor": [[-1.53, 1.01, -0.1], [1.45, -3.55, 0.13], [-0.17, 0.17, -2.02]]}, {"site": "O2", "mean": -2.21, "tensor": [[-1.46, 0.95, -0.24], [1.23, -3.19, 0.63], [-0.29, 0.54, -1.99]]}, {"site": "O3", "mean": -2.06, "tensor": [[-0.96, 0.16, 0.35], [0.23, -1.25, -0.4], [0.35, -0.56, -3.96]]}, {"site": "O4", "mean": -1.9, "tensor": [[-4.01, 0.14, -0.44], [0.21, -0.71, 0.02], [-0.67, 0.11, -0.97]]}, {"site": "O5", "mean": -1.89, "tensor": [[-4.0, 0.04, 0.42], [-0.09, -0.71, 0.08], [0.64, 0.01, -0.96]]}, {"site": "O6", "mean": -2.05, "tensor": [[-0.96, 0.15, -0.33], [0.23, -1.23, 0.36], [-0.34, 0.53, -3.97]]}, {"site": "O7", "mean": -2.36, "tensor": [[-1.5, 0.99, 0.11], [1.39, -3.57, -0.09], [0.16, -0.17, -2.0]]}, {"site": "O8", "mean": -2.23, "tensor": [[-1.49, 0.97, 0.23], [1.28, -3.2, -0.66], [0.31, -0.54, -1.99]]}, {"site": "Br1", "mean": -1.37, "tensor": [[-1.66, -0.22, -0.04], [-0.2, -1.26, 0.07], [-0.09, 0.09, -1.19]]}, {"site": "Br2", "mean": -1.37, "tensor": [[-1.66, -0.23, 0.03], [-0.2, -1.26, 0.08], [0.08, 0.09, -1.19]]}], "infrared_active_frequencies_cm-1": [56, 60, 62, 76, 87, 90, 91, 92, 96, 101, 105, 106, 106, 110, 111, 117, 121, 122, 123, 128, 130, 132, 132, 136, 144, 146, 146, 148, 151, 153, 157, 163, 166, 168, 170, 174, 187, 188, 195, 197, 200, 246, 249, 262, 267, 290, 302, 306, 306, 310, 311, 325, 338, 349, 350, 351, 362, 365, 373, 375, 394, 417, 418, 427, 429, 716, 717, 721, 722, 767, 769, 779, 781, 812, 852, 863, 864, 903, 928, 948, 949], "permittivity_that_each_adds": [0.0, 0.0, 1.04, 0.17, 0.03, 0.01, 0.0, 0.01, 0.0, 0.0, 0.01, 0.02, 0.0, 0.0, 0.01, 0.07, 0.78, 0.03, 0.28, 0.4, 1.95, 0.29, 0.02, 2.1, 0.03, 0.06, 0.08, 0.05, 0.02, 0.05, 0.0, 0.14, 0.0, 0.01, 0.06, 0.01, 0.01, 0.04, 0.05, 0.0, 0.01, 0.03, 0.04, 0.0, 0.0, 0.07, 0.01, 0.0, 0.0, 0.0, 0.0, 0.0, 0.0, 0.0, 0.0, 0.54, 0.02, 0.06, 0.15, 0.03, 0.0, 0.01, 0.0, 0.01, 0.01, 0.46, 0.02, 0.01, 0.01, 0.02, 0.26, 0.0, 0.01, 0.0, 0.13, 0.0, 0.0, 0.0, 0.14, 0.0, 0.0], "other_optical_frequencies_cm-1": [], "highest_polar_longitudinal_frequency_cm-1": 988}, "ground_state": {"method": "r²SCAN", "program": "dft", "energy_above_hull_meV_per_atom": 0, "magnetic_order": "none"}, "notes_on_the_results": {"notes": ["Of the 9.91 that the ions add to the mean permittivity, 2.10 comes from the vibration at 136 cm⁻¹ (kinetic energy 53% La, 25% O and 17% Mo), 1.95 from that at 130 cm⁻¹ (44% Br and 43% La) and 1.04 from that at 62 cm⁻¹ (76% Br and 13% La). The polar vibrations' mean frequency, weighted by what each adds and taken over inverse squares, is 119 cm⁻¹.", "The lowest optical vibration's kinetic energy is 63% La, 24% Mo and 12% O, and the highest one's 96% O."]}, "run_times": {"this_property": ["r²SCAN DFPT Γ-point phonons, permittivity and Born charges with their ground state (28 atoms, 36 k-points, further k-points of its own for the field's response): 3.2 min on 16 vCPUs (Intel Xeon)."]}}